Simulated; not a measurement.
{"formula": "MgIn5", "space_group": "C2/m", "property": "Bader charges", "method": {"name": "r²SCAN, with Bader's analysis of the density", "program": "our DFT code", "known_error": "In our tests on over 100 crystals, our DFT code's and VASP's mean charges of an element differed by 0.01 e in the median, and by about 0.3 e at most, in perchlorates, where our DFT code's match a calculation with all the electrons."}, "notes": ["Sites are numbered by element in the order of the structure's list, and are given only where an element's atoms differ by 0.05 e or more.", "A Bader charge is not an oxidation state: in a salt it's usually smaller, and in an alloy it also counts how the atoms share the space.", "Our own script averages the atoms' charges, and gives any maximum of the density on a bond between two like atoms of a non-metal or metalloid to those atoms.", "Electrons between the atoms, as in an electride, count as an atom's unless the density has a maximum there."], "values": {"mean_charges_e": {"Mg": 1.36, "In": -0.27}, "charges_of_unlike_sites_e": {"In1": -0.01, "In2": -0.22, "In3": -0.46}, "mean_basin_volumes_Å3": {"Mg": 9.2, "In": 28.3}}, "structure": {"cell": {"a": 10.703, "b": 3.327, "c": 9.248, "beta": 113.79}, "sites": [["Mg", "2a", 0, 0, 0], ["In", "2c", 0, 0, 0.5], ["In", "4i", 0.3301, 0, 0.6753], ["In", "4i", 0.3388, 0, 0.1592]], "relaxed_in": "r²SCAN", "starting_structure": "a calculated one from the Alexandria database"}, "ground_state": {"method": "r²SCAN", "program": "our DFT code", "energy_above_hull_meV_per_atom": 29, "magnetic_order": "none"}, "notes_on_the_results": {"notes": ["The remaining notes are on the crystal's structure and ground state.", "The crystal's relaxation began in space group Cm with 6 atoms in the primitive cell, and ended within 0.03 Å of the higher symmetry of space group C2/m."]}, "run_times": {"this_property": ["Our DFT code, r²SCAN single point with Bader charges (6 atoms, 600 k-points): 88 s on 4 vCPUs (Intel Xeon)."]}}